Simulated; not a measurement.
{"material": "amorphous Ga₂₆Ge₁₂Se₆₂", "nominal_atomic_percent": {"Ga": 26.0, "Ge": 12.0, "Se": 62.0}, "how_its_cells_were_made": "A learned potential (a NEP) cooled 6 melts of about 100 atoms (starting temperature 1200 K) at 0.7 K/ps, under 0.3 GPa, and another, PET-MAD, annealed them. VASP, in r²SCAN+rVV10 without spin, then relaxed each glass's atoms and volume at 0 K. The melts were cooled under a load, which was chosen to bring six trial glasses near their measured densities. So fast a quench leaves more disorder than a real glass has, and the composition may really crystallise or unmix.", "cells": 6, "density": {"method": "The volume that VASP's r²SCAN+rVV10 gave after the learned potential's quench.", "known_error": "It was about 4% under the measured density in 32 chalcogenide glasses and films.", "g_per_cm3": 4.55}, "thermal_conductivity": {"method": "Calculated by the harmonic theory of Allen and Feldman, in r²SCAN+rVV10 without spin, by our plane-wave PAW DFT code. That relaxed each cell's atoms again at its volume, to 0.003 eV/Å, and found its force constants by perturbation theory, at 420 eV and Γ. They were interpolated to 4×4×4 wavevectors, with the long-ranged forces of the Born charges. A mode's diffusivity sums its couplings to the others by the heat flux, and we gave that sum's delta function a Gaussian's standard deviation of 0.44 to 0.47 meV, which is four spacings of the lower half of the modes. The modes have Bose–Einstein statistics, and the structure is frozen at every temperature. Anharmonicity, the long free paths of sound waves, any electrons' heat and a film's interfaces are left out.", "known_error": "It usually reads low, and it failed its check on changes. For about 35 chalcogenide glasses and films at room temperature, it gave a median of about 0.75 of the measured value, and 0.6 to 1.15 for eight in ten. Most bulk selenides read about 0.7, as did Ge₂Sb₂Te₅, the best-measured film, while one laboratory's films and two Te-rich glasses mostly read high. It followed the changes among bulk Ge–Ga–Se glasses, but among like tellurides it did worse than assuming none. Other temperatures are unchecked, and many such glasses soften or crystallise below 600 K.", "numerical_tests": "In tests on about ten chalcogenide cells, another k-point moved the value at 300 K by up to 4%, and the recommended 500 eV by about 1% at most. Leaving out the Born charges' forces lowered it by 2 to 6%. VASP's force constants, with our own sum, gave 7% more in one cell. Twice the atoms moved GeSe₂'s by −1 ± 3%.", "at_300_k_w_per_m_k": 0.192, "its_standard_error_over_the_cells": 0.004, "by_cell_at_300_k_w_per_m_k": {"1": 0.198, "2": 0.206, "3": 0.183, "4": 0.183, "5": 0.181, "6": 0.198}, "thermal_diffusivity_at_300_k_mm2_per_s": 0.135, "by_temperature_w_per_m_k": {"100 K": 0.164, "150 K": 0.179, "200 K": 0.186, "250 K": 0.19, "300 K": 0.192, "400 K": 0.194, "500 K": 0.195, "600 K": 0.195}}, "minimum_thermal_conductivity": {"method": "Cahill and Pohl's formula, for comparison, with the speeds of sound from Voigt's averages of VASP's r²SCAN+rVV10 elastic constants. For those a learned potential proposed how the ions follow a strain.", "known_error": "It reads high. For about 35 chalcogenides, the value at 300 K was a median 1.3 times the measured one, and 1.1 to 2.1 for eight in ten. Such cells' Young's moduli average about 14% under the measured ones, so the speeds are probably a little low.", "longitudinal_and_transverse_speeds_km_per_s": [2.71, 1.53], "at_300_k_w_per_m_k": 0.34, "at_high_temperature_w_per_m_k": 0.35}, "thermodynamics": {"method": "Our harmonic sums over the same r²SCAN+rVV10 modes of our DFT code, at constant volume.", "known_error": "They weren't checked against measurements. They leave out anharmonicity, expansion, the glass transition and the configurational entropy.", "heat_capacity_j_per_g_k": {"100 K": 0.22, "150 K": 0.267, "200 K": 0.291, "250 K": 0.303, "300 K": 0.311, "400 K": 0.318, "500 K": 0.322, "600 K": 0.324}, "vibrational_entropy_at_300_k_j_per_k_and_mole_of_atoms": 38.4, "zero_point_energy_mev_per_atom": 28.5}, "vibrations": {"method": "Our sums over the same harmonic r²SCAN+rVV10 modes and Allen–Feldman diffusivities of our DFT code, with the cells pooled. A participation ratio is 1 where all atoms share a mode's energy equally.", "known_error": "They weren't checked against measurements. In four cells of various glasses, VASP's wavenumbers agreed within about 5 cm⁻¹ (root mean square). So small a cell describes the lowest band poorly, and overstates a localised mode's participation ratio.", "columns": ["per cent of the modes", "their mean diffusivity in mm²/s", "per cent of the conductivity at 300 K", "their mean participation ratio at Γ", "per cent of the infrared intensity at Γ, by the Born charges of every cell"], "by_wavenumber_per_cm": {"0 to 20": [1.0, 0.856, 6.5, 0.37, 0.0], "20 to 40": [5.8, 0.371, 16.7, 0.43, 0.6], "40 to 60": [8.9, 0.258, 17.9, 0.47, 1.1], "60 to 80": [11.3, 0.202, 17.6, 0.48, 2.2], "80 to 100": [10.4, 0.166, 13.3, 0.47, 2.9], "100 to 120": [7.6, 0.13, 7.6, 0.44, 2.5], "120 to 140": [5.2, 0.088, 3.5, 0.34, 2.5], "140 to 160": [3.8, 0.039, 1.1, 0.18, 3.1], "160 to 180": [5.3, 0.04, 1.6, 0.19, 5.0], "180 to 200": [7.3, 0.045, 2.4, 0.23, 8.1], "200 to 220": [6.0, 0.043, 1.9, 0.21, 12.1], "220 to 240": [6.1, 0.056, 2.4, 0.23, 16.8], "240 to 260": [5.8, 0.066, 2.7, 0.25, 15.7], "260 to 280": [5.8, 0.068, 2.7, 0.23, 13.6], "280 to 300": [5.0, 0.046, 1.6, 0.16, 7.0], "300 to 320": [3.9, 0.026, 0.7, 0.09, 5.8], "320 to 340": [0.8, 0.006, 0.0, 0.04, 1.0]}}, "dielectric_response": {"method": "Perturbation theory in r²SCAN+rVV10 by our DFT code, on one shifted k-point, with the ions' part from the harmonic modes at Γ. One soft mode can dominate that part in a cell, so these are medians over every cell.", "known_error": "These weren't checked against measurements, and defect levels in a quenched cell's gap can inflate them. In 99 chalcogenide cells the electronic constant was a median 6% above that of a method in VASP, and the static one 9%. In cell 1, the program warned that the k-points may be too few for this response.", "electronic_dielectric_constant": 6.52, "static_dielectric_constant": 10.6, "mean_born_charges_e": {"Ga": 2.41, "Ge": 2.42, "Se": -1.47}}, "run_times": ["r²SCAN+rVV10 relaxation, perturbation theory with a field and Allen–Feldman sums in our DFT code, 6 runs (100 atoms): 2,950 to 3,767 s each on 16 vCPUs (AMD EPYC)."]}